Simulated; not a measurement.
{"formula": "Sr3Cu2In3", "space_group": "C2/m", "property": "orbital make-up of the electronic states", "method": {"name": "r²SCAN, with Löwdin's projections of the states", "program": "our DFT code", "known_error": "In our tests on 61 crystals, our DFT code and VASP agreed within 0.05 eV on a centre and 1 point on a share nine times in ten, but another choice of orbitals often changes a share by 10 to 60% of itself, and typically moves a centre by 0.1 eV, or by 0.3 for an early metal's d and 0.7 for a metal's p."}, "notes": ["Our DFT code projects the states on free atoms' orbitals, made orthogonal by Löwdin's method, and our own script averages over energy, so counts and shares are approximate.", "A shell's centre is the mean energy of the middle 80% of its filled states, over all its element's atoms, and its marks are the means around their 10% and 90% points. Its count includes its share of the bonds, so a formally empty shell has one too.", "Energies are from the Fermi level, and states are counted down to −12 eV, or −17 for In 5s and In 5p. A shell may have gaps between its marks, so its centre is a mean and needn't be a level. Weight in a distant band can pull a mark far out, and the centre too.", "Densities of states are of both spins, and are converged to about 5%, except beside narrow peaks and in dips. Those at the Fermi level are averaged over about 0.1 eV, so beside a steep edge they take in its tail.", "The rest of the states lies in shells that aren't named, such as most elements' outer s, or in no orbital, as between the atoms. Most metals' empty p shells aren't projected on, so their neighbours' counts and shares take in part of that weight.", "The empty d shell of Sr is projected on for the shares, and not for the counts.", "The d shell of Sr is wide enough to take in part of the neighbours' states, so its weight at the Fermi level can be too high.", "These states are calculated without spin–orbit coupling, which would split In 5p."], "structure": {"cell": {"a": 18.318, "b": 4.394, "c": 5.676, "beta": 100.16}, "sites": [["Sr", "2a", 0, 0, 0], ["Sr", "4i", 0.1563, 0, 0.5709], ["Cu", "4i", 0.2267, 0, 0.0856], ["In", "2d", 0, 0.5, 0.5], ["In", "4i", 0.3533, 0, 0.9217]], "relaxed_in": "r²SCAN", "starting_structure": "a calculated one from the Alexandria database"}, "values": {"filled_shells": {"Cu 3d": {"electrons_per_atom": 9.8, "centre_eV": -3.1, "lower_mark_eV": -3.7, "upper_mark_eV": -2.5}, "In 5s": {"electrons_per_atom": 1.6, "centre_eV": -5.28, "lower_mark_eV": -6.9, "upper_mark_eV": -2.0}, "In 5p": {"electrons_per_atom": 2.8, "centre_eV": -1.59, "lower_mark_eV": -4.2, "upper_mark_eV": -0.3}}, "states_at_the_fermi_level_per_eV_per_atom": 0.48, "mean_states_per_eV_per_atom_in_ranges_from_the_fermi_level": {"−1.5 to 0 eV": 0.54, "−0.3 to 0 eV": 0.56, "0 to 0.3 eV": 0.46, "0 to 1.5 eV": 0.5}, "shares_at_the_fermi_level_percent": {"In 5p": 51, "Sr 4d": 31, "Cu 3d": 5, "In 5s": 3, "the rest": 10}, "states_at_the_fermi_level_per_eV_per_atom_of_its_element": {"Sr 4d": 0.4, "Cu 3d": 0.099, "In 5s": 0.035, "In 5p": 0.66}}, "ground_state": {"method": "r²SCAN", "program": "our DFT code", "energy_above_hull_meV_per_atom": 49, "magnetic_order": "none"}, "notes_on_the_results": {"notes": ["Within 1.5 eV of the Fermi level the density of states, per eV and atom and averaged over about 0.1 eV, is highest (0.78) at −1.00 eV. Within 1.5 eV of the Fermi level it is lowest (0.34) at −1.35 eV."]}, "run_times": {"this_property": ["Our DFT code, r²SCAN single point with density of states, 2 runs (8 atoms, 448 k-points, 2,700-point k-mesh for the density of states): 65 to 80 s each on 16 vCPUs (AMD EPYC).", "Of these, the runs added for the analysis of the shells (methods run: r²SCAN) used 21 vCPU-minutes.", "Of these, the runs added for the analysis of the Fermi level (methods run: r²SCAN) used 17 vCPU-minutes.", "A calculation may also rest on runs that weren't added for it."]}}